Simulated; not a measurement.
{"formula": "CdIn2SnAs4", "space_group": "I-42m", "property": "Seebeck coefficient against doping and temperature", "of": {"carriers": "electrons"}, "method": {"name": "Boltzmann equation at a constant relaxation time, on HSE06's bands with spin–orbit coupling, as our own script fitted them to its levels and r²SCAN's", "program": "The DFT code and BoltzTraP2 26.3.1", "known_error": "In our tests on five undoped semimetals at 300 K, it had the wrong sign in two, and missed the measured coefficients by 8 to 79 μV/K, while it gave another, Fe₂VAl, a false gap of about 1 eV. In later tests with the DFT code on ScAs and WSi₂, whose bands overlap by over 1 eV, it had the right signs, and missed their small coefficients by up to 7 μV/K. In our tests on 16 doped crystals with gaps under 1 eV in r²SCAN, it missed 66 measured coefficients by 20 μV/K in the median, and nine in ten by under 70."}, "notes": ["BoltzTraP2 interpolated the bands from 123 k-points that symmetry leaves distinct, and misses further points near the edges by about 2 meV.", "The undoped values hang on the gap, and the coefficient above all on the assumption that electrons and holes have the same relaxation time. At 300 K they hold only for a perfect crystal, since a real one's defects can outnumber so few carriers.", "Each mass is that of one parabolic band with as many electrons and the same conductivity or Seebeck coefficient. Those are of the electrons alone, and count the undoped crystal's own among them.", "The values without an axis are for grains of all orientations side by side.", "While one sign of carrier conducts, the coefficient depends on how the relaxation time changes with energy, and not on its length. The second set of values has scattering in proportion to the density of states, which in doped crystals missed measurements by more, nearly always falling short, and sometimes had the wrong sign.", "Doping only moves the Fermi level in the static crystal's bands, which is crude at 10²¹ per cm³. Phonon drag and polarons are left out, and whether the crystal can be so doped or so heated isn't calculated."], "caution": "Some of these results are doubtful; see the notes after them.", "structure": {"cell": {"a": 6.101, "c": 12.059}, "sites": [["Cd", "2a", 0, 0, 0], ["In", "4d", 0, 0.5, 0.25], ["Sn", "2b", 0, 0, 0.5], ["As", "8i", 0.248, 0.248, 0.3757]], "relaxed_in": "r²SCAN+rVV10", "starting_structure": "a calculated one, made by putting other elements into a structure from the Materials Project or the Crystallography Open Database and relaxing it with the learned potential PET-OMat"}, "values": {"net_doping_per_cm3": [1e+18, 1e+19, 1e+20, 1e+21], "seebeck_coefficient_microvolt_per_K": {"300 K": [-90, -32, null, null], "600 K": [-162, -65, null, null], "900 K": [-159, -97, null, null]}, "seebeck_coefficient_with_scattering_by_density_of_states_microvolt_per_K": {"300 K": [-36, -2, null, null], "600 K": [-88, -6, null, null], "900 K": [-106, -18, null, null]}, "seebeck_coefficient_by_axis_microvolt_per_K": {"a": {"300 K": [-91, -33, null, null], "600 K": [-162, -66, null, null], "900 K": [-160, -98, null, null]}, "c": {"300 K": [-89, -32, null, null], "600 K": [-160, -64, null, null], "900 K": [-158, -95, null, null]}}, "conductivity_over_relaxation_time_1e18_per_ohm_m_s": {"300 K": [0.68, 3.8, null, null], "600 K": [0.61, 3.7, null, null], "900 K": [0.8, 3.5, null, null]}, "conductivity_over_relaxation_time_by_axis_1e18_per_ohm_m_s": {"a": {"300 K": [0.66, 3.7, null, null], "600 K": [0.59, 3.6, null, null], "900 K": [0.78, 3.4, null, null]}, "c": {"300 K": [0.73, 3.9, null, null], "600 K": [0.65, 3.8, null, null], "900 K": [0.84, 3.6, null, null]}}, "undoped_seebeck_coefficient_microvolt_per_K": {"300 K": -429, "600 K": -210, "900 K": -141}, "undoped_seebeck_coefficient_with_scattering_by_density_of_states_microvolt_per_K": {"300 K": -471, "600 K": -212, "900 K": -136}, "undoped_seebeck_coefficient_by_axis_microvolt_per_K": {"a": {"300 K": -432, "600 K": -210, "900 K": -142}, "c": {"300 K": -423, "600 K": -210, "900 K": -141}}, "undoped_conductivity_over_relaxation_time_1e18_per_ohm_m_s": {"300 K": 0.0026, "600 K": 0.13, "900 K": 0.57}, "undoped_conductivity_over_relaxation_time_by_axis_1e18_per_ohm_m_s": {"a": {"300 K": 0.0025, "600 K": 0.13, "900 K": 0.56}, "c": {"300 K": 0.0028, "600 K": 0.14, "900 K": 0.6}}, "undoped_carriers_of_each_sign_per_cm3": {"300 K": 2700000000000000.0, "600 K": 1.8e+17, "900 K": 1e+18}, "fermi_level_above_the_conduction_band_bottom_eV": {"300 K": [0.11, 0.35, null, null], "600 K": [0.08, 0.34, null, null], "900 K": [0.07, 0.31, null, null]}, "conductivity_mass_in_electron_masses": {"300 K": [0.041, 0.074, null, null], "600 K": [0.047, 0.077, null, null], "900 K": [0.057, 0.081, null, null]}, "seebeck_mass_in_electron_masses": {"300 K": [0.032, 0.05, null, null], "600 K": [0.035, 0.052, null, null], "900 K": [0.041, 0.054, null, null]}, "highest_power_factor_over_relaxation_time_1e10_W_per_m_K2_s": {"300 K": 0.58, "600 K": 1.7, "900 K": 3.3}, "doping_at_that_power_factor_per_cm3": {"300 K": 4e+17, "600 K": 2e+18, "900 K": 1e+19}, "seebeck_coefficient_at_that_power_factor_microvolt_per_K": {"300 K": -139, "600 K": -119, "900 K": -98}, "with_a_coefficient_of_at_least_100_microvolt_per_K": {"highest_power_factor_over_relaxation_time_1e10_W_per_m_K2_s": {"900 K": 3.3}, "doping_at_that_power_factor_per_cm3": {"900 K": 9e+18}, "seebeck_coefficient_at_that_power_factor_microvolt_per_K": {"900 K": -101}}, "gap_of_these_bands_eV": 0.3}, "ground_state": {"method": "r²SCAN+rVV10", "program": "dft", "energy_above_hull_meV_per_atom": 1, "magnetic_order": "none"}, "notes_on_the_results": {"notes": ["The bands are r²SCAN's, corrected by a fit to HSE06's own levels at 49 k-points. Near the edges the fit misses a point that is left out of it by about 19 meV, on average.", "The bands have a gap of 0.30 eV, against a gap of 0.01 eV in r²SCAN with spin–orbit coupling. HSE06 was made self-consistent on a thin k-mesh, which can widen a narrow gap by about 0.05 eV.", "Within 0.3 eV of their bottom, the conduction bands have minima at Γ (one valley).", "If the real crystal has a gap, even HSE06 may leave it too narrow or closed, since the structure was relaxed without one, which can move the bonds that set it.", "The undoped crystal's own electrons and holes change the coefficient by 10 μV/K or more up to 10¹⁸ per cm³ at 900 K, and the second set's often at heavier doping and lower temperature too. Those values hang on the gap, and on giving electrons and holes the same relaxation time.", "A null Seebeck coefficient at one doping is where the Fermi level would lie over 0.5 eV beyond the gap, which wasn't calculated.", "The highest power factor is sought among the dopings of 10¹⁷ to 10²¹ per cm³ that give the coefficient the carriers' own sign, and leave the Fermi level within 0.5 eV of the gap. At 900 K its coefficient is under 100 μV/K in size, so the carriers' own conduction of heat would leave a poor thermoelectric.", "The remaining notes are on the crystal's structure and ground state.", "The ground state's bands, in r²SCAN+rVV10, touch or overlap only slightly, and that functional can close a real gap."]}, "run_times": {"this_property": ["r²SCAN single point, 2 runs (8 atoms): 8 s (75 k-points) and 15 s (392 k-points) on 4 vCPUs.", "r²SCAN single point with band energies, 2 runs (8 atoms, 200 k-points): 10 s (bands at 3 k-points) and 17 s (bands at 112 k-points) on 4 vCPUs (AMD EPYC).", "r²SCAN+SOC single point with band energies, 6 runs (8 atoms, 245 k-points): from 19 s (bands at 3 k-points) to 67 s (bands at 84 k-points) on 16 vCPUs (AMD EPYC), summing to 3.2 min.", "Gaussian-process model of a hybrid's correction to the bands, 4 runs: 1 to 2 s each on 4 vCPUs (AMD EPYC), summing to 5 s.", "HSE06+SOC single point with band energies, 3 runs (8 atoms, 16 k-points, light settings): from 3.5 min to 5.8 min (both of those: bands at 13 k-points) on 16 vCPUs (AMD EPYC), summing to 13 min.", "BoltzTraP2, band interpolation and Boltzmann transport (8 atoms, 8 bands, 123 irreducible k-points): 5 s on 4 vCPUs (AMD EPYC).", "BoltzTraP2, band interpolation and search for valleys (8 atoms, 8 bands, 123 irreducible k-points): 6 s on 4 vCPUs (AMD EPYC).", "Together these used 4.4 vCPU-hours."]}}